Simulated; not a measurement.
{"formula": "C7H6ClNO2", "space_group": "P-1", "property": "orbital make-up of the electronic states", "method": {"name": "r²SCAN+rVV10, with Löwdin's projections of the states", "program": "our DFT code", "known_error": "In our tests on 61 crystals, our DFT code and VASP agreed within 0.05 eV on a centre and 1 point on a share nine times in ten, but another choice of orbitals often changes a share by 10 to 60% of itself, and typically moves a centre by 0.1 eV, or by 0.3 for an early metal's d and 0.7 for a metal's p."}, "notes": ["Our DFT code projects the states on free atoms' orbitals, made orthogonal by Löwdin's method, and our own script averages over energy, so counts and shares are approximate.", "A shell's centre is the mean energy of the middle 80% of its filled states, over all its element's atoms, and its marks are the means around their 10% and 90% points. Its count includes its share of the bonds, so a formally empty shell has one too.", "What a shell has below the lowest energy that is counted, as in the 2s bands of N, O and F, is left out, so its count can be short.", "Energies are from the valence-band top, and states are counted down to −12 eV. A shell may have gaps between its marks, so its centre is a mean and needn't be a level. Weight in a distant band can pull a mark far out, and the centre too.", "The shares of the highest filled and the lowest empty state are means over any states that are degenerate with them. Those within 0.3 eV can differ, since a flatter band nearby can outweigh that state.", "The rest of the states lies in shells that aren't named, such as most elements' outer s, or in no orbital, as between the atoms.", "The remaining notes are on the crystal's structure and ground state.", "In a crystal of molecules, the gap in r²SCAN+rVV10 was typically 35 to 45% narrower than by G₀W₀ in our tests."], "values": {"filled_shells": {"C 2p": {"electrons_per_atom": 2.6, "centre_eV": -4.63, "lower_mark_eV": -8.9, "upper_mark_eV": -0.8}, "H 1s": {"electrons_per_atom": 0.7, "centre_eV": -4.95, "lower_mark_eV": -9.3, "upper_mark_eV": -1.9}, "O 2p": {"electrons_per_atom": 4.4, "centre_eV": -3.2, "lower_mark_eV": -6.9, "upper_mark_eV": -0.5}, "N 2p": {"electrons_per_atom": 3.6, "centre_eV": -3.13, "lower_mark_eV": -9.3, "upper_mark_eV": -0.3}, "Cl 3p": {"electrons_per_atom": 5.1, "centre_eV": -2.46, "lower_mark_eV": -6.0, "upper_mark_eV": -0.7}}, "shares_within_0.3_eV_of_the_valence_band_top_percent": {"C 2p": 45, "O 2p": 17, "Cl 3p": 17, "N 2p": 16, "H 1s": 2, "the rest": 4}, "shares_within_0.3_eV_of_the_conduction_band_bottom_percent": {"C 2p": 74, "O 2p": 15, "N 2p": 4, "Cl 3p": 3, "H 1s": 1, "the rest": 4}, "shares_of_the_highest_filled_state_percent": {"C 2p": 49, "Cl 3p": 21, "O 2p": 13, "N 2p": 13, "H 1s": 1, "the rest": 3}, "shares_of_the_lowest_empty_state_percent": {"C 2p": 73, "O 2p": 14, "N 2p": 6, "Cl 3p": 3, "the rest": 3}}, "structure": {"cell": {"a": 3.692, "b": 5.624, "c": 16.972, "alpha": 94.34, "beta": 96.28, "gamma": 101.7}, "sites": [["C", "2i", 0.0129, 0.5042, 0.2639], ["C", "2i", 0.1672, 0.4585, 0.1391], ["C", "2i", 0.1823, 0.8906, 0.3509], ["C", "2i", 0.1905, 0.7497, 0.2742], ["C", "2i", 0.348, 0.7017, 0.1415], ["C", "2i", 0.361, 0.8497, 0.2112], ["C", "2i", 0.3818, 0.267, 0.4294], ["H", "2i", 0.1275, 0.5785, 0.689], ["H", "2i", 0.0979, 0.2689, 0.4405], ["H", "2i", 0.4762, 0.7709, 0.0911], ["H", "2i", 0.5049, 1.0391, 0.2159], ["H", "2i", 0.5331, 0.4486, 0.421], ["H", "2i", 0.478, 0.8064, 0.5211], ["O", "2i", 0.012, 0.8083, 0.4037], ["O", "2i", 0.3802, 0.1194, 0.3558], ["N", "2i", -0.0016, 0.6407, 0.8026], ["Cl", "2i", 0.1569, 0.2625, 0.0543]], "relaxed_in": "r²SCAN+rVV10", "starting_structure": "a measured one from the Crystallography Open Database"}, "ground_state": {"method": "r²SCAN+rVV10", "program": "our DFT code", "energy_above_hull_meV_per_atom": 297, "magnetic_order": "none"}, "notes_on_the_results": {"notes": ["The remaining notes are on the crystal's structure and ground state.", "Its volume ends 9% smaller than in the measured structure from which it began. The calculation leaves out thermal and zero-point expansion."]}, "run_times": {"this_property": ["Our DFT code, r²SCAN+rVV10 single point with density of states (34 atoms, 105 k-points, 600-point k-mesh for the density of states): 74 s on 16 vCPUs (AMD EPYC)."]}}